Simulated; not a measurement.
{"formula": "Ba3Y2WO9", "space_group": "P-3m1", "property": "surface energy and band edges", "of": {"face": "(0 1 -1 1)", "terminations": ["Y2WO6, with O at 1.93 Å beneath it as cut", "O, with Ba at 0.12 Å beneath it as cut"]}, "method": {"name": "r²SCAN on a slab, with HSE06 for the band edges that are marked so", "program": "dft", "known_error": "In our tests on ten faces, ionisation energies were on average 0.4 eV off in HSE06 and 0.8 in r²SCAN, and up to 1.1 and 1.7 too low (MgO), and seven faces' affinities 0.3 and 0.4 eV off on average, and up to 0.9 and 1.2; the surface energy is untested."}, "notes": ["The band edges are the crystal's own, and leave out the face's states in the gap, which either side may hold.", "The cut breaks 22.0 Ba–O (2.90 to 3.13 Å), 3.7 Y–O (2.15 to 2.32 Å) and 1.8 W–O (1.93 Å) bonds per nm², for the two new faces together.", "The slab's two sides differ, so its energy and stress are their means, and any pair of numbers is in the order of the terminations.", "The slab is bare and stoichiometric. A learned potential (PET-OMat) chose its cut and starting positions, from which r²SCAN relaxed it, with its middle held. A reconstruction may have been missed.", "The values leave out spin–orbit coupling.", "The remaining notes are on the crystal's structure and ground state.", "The gap in r²SCAN is typically 20 to 30% too narrow, by our tests."], "caution": "Some of these results are doubtful; see the notes after them.", "structure": {"cell": {"a": 6.041, "c": 7.373}, "sites": [["Ba", "1a", 0, 0, 0], ["Ba", "2d", "1/3", "2/3", 0.3137], ["Y", "2d", "1/3", "2/3", 0.8285], ["W", "1b", 0, 0, 0.5], ["O", "3e", 0.5, 0, 0], ["O", "6i", 0.1511, 0.8489, 0.6496]], "relaxed_in": "r²SCAN", "starting_structure": "a guess, made by putting other elements into another crystal's structure, and relaxing or resizing it with learned potentials", "slab": {"atoms": 75, "thickness_A": 21.3, "surface_cell": {"a": 6.04, "b": 9.53, "gamma": 108.5}}}, "values": {"mean_surface_energy_J_per_m2": 1.01, "ionisation_energy_eV": [4.92, 4.35], "electron_affinity_eV": [1.98, 1.42], "ionisation_energy_hse06_eV": [5.53, 4.98], "electron_affinity_hse06_eV": [1.65, 1.1], "filled_surface_states_above_valence_top_eV": 0.56, "mean_tensile_surface_stress_averaged_over_directions_N_per_m": 1.2, "outer_atoms_move_out_from_slab_middle_A": [{"Y": 0.0, "O": {"least": -0.21, "greatest": 0.01}, "W": -0.26}, {"O": -0.08}]}, "ground_state": {"method": "r²SCAN", "program": "dft", "energy_above_hull_meV_per_atom": 0, "magnetic_order": "none"}, "notes_on_the_results": {"notes": ["The surface stress isn't converged with thickness: a thinner slab gives 1.5 N/m."]}, "run_times": {"this_property": ["The learned potential PET-OMat, first guess at the structure, which DFT may not use (15 atoms): 7 s on 4 vCPUs (AMD EPYC).", "The learned potential PET-OMat, screening and relaxations of candidate slabs, 4 runs (at most 128 atoms): from 2.2 min (1 face) to 8.6 min (12 faces) on 16 vCPUs (AMD EPYC), summing to 18 min.", "r²SCAN single point, 8 runs (cell with vacuum): from 15 s (45 atoms, 4 k-points) to 1.8 min (75 atoms, 16 k-points) on 16 vCPUs (Intel Xeon), summing to 7.6 min.", "r²SCAN single point, 7 runs: from 19 s (15 atoms, 60 k-points) to 75 s (45 atoms, 4 k-points, cell with vacuum) on 4 vCPUs (Intel Xeon), summing to 4.9 min.", "r²SCAN relaxation in a fixed cell, 6 runs (cell with vacuum): from 33 s (30 atoms, 9 k-points, 9 steps) to 2.9 min (75 atoms, 6 k-points, 9 steps) on 16 vCPUs (Intel Xeon), summing to 7.4 min.", "r²SCAN single point with band energies, 3 runs (cell with vacuum): from 32 s (45 atoms, 12 k-points, bands at 16 k-points) to 3.6 min (75 atoms, 12 k-points, bands at 17 k-points) on 16 vCPUs, summing to 7.4 min.", "r²SCAN single point with band energies (15 atoms, 36 k-points, bands at 1 k-point): 15 s on 4 vCPUs (Intel Xeon).", "HSE06 single point with band energies (15 atoms, 36 k-points, bands at 2 k-points): 22 s on 16 vCPUs (AMD EPYC).", "HSE06 single point, 3 runs (4 k-points, cell with vacuum): from 48 s (30 atoms) to 78 s (45 atoms) on 16 vCPUs (Intel Xeon), summing to 2.9 min.", "Together these used 12 vCPU-hours.", "These runs were for 3 cuts of its faces together."]}}